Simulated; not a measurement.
{"formula": "Y6PdAg5", "space_group": "Cmmm", "property": "relaxed structure and formation energy", "method": {"name": "r²SCAN", "program": "dft", "known_error": "On alloys and other crystals with few anions or none in our tests, it missed measured formation enthalpies by 0.05 eV per atom and volumes by 1.5% on average. Its competing phases and elements may have used any of our builds. Put on one zero, their energies agreed within 0.13 meV per atom in nine of ten, but about one magnetic run in fifty ended in another state."}, "notes": ["A learned potential took the relaxation's first steps, and DFT finished it. No distortion of lower symmetry was looked for, except any that an order of spins or orbitals brings, so the crystal may be unstable against one.", "The hull is built from a list of measured and predicted phases of these elements, in the same method. Most of those were relaxed by a learned potential and then loosely by DFT, which in a few left the potential's cell as it was.", "In our tests the cohesive energies of 22 transition metals missed by 0.4 eV per atom on average, and a compound carries its elements' errors in proportion.", "The states at the Fermi level are averaged over about 0.1 eV.", "A label such as Y1 counts that element's sites, in the structure's order.", "The formation energy is relative to hcp Y (ferromagnetic in r²SCAN, unlike the real metal; the moments lower that metal by about 40 meV per Y atom), fcc Pd (ferromagnetic in r²SCAN, unlike the real metal; the moments lower that metal by about 10 meV per Pd atom) and fcc Ag.", "Our list of phases has no other structure of this formula, so none was compared."], "values": {"formation_energy_eV_per_atom": -0.415, "energy_above_hull_meV_per_atom": 8, "cohesive_energy_eV_per_atom": 4.01, "band_gap_eV": 0.0, "states_at_fermi_level_per_eV_per_atom": 0.57, "unenhanced_sommerfeld_coefficient_mJ_per_K2_per_mol_of_atoms": 1.35, "density_g_per_cm3": 6.98, "volume_Å3_per_atom": 23.39, "magnetic_order": "none", "dimensions_of_bonding": 3, "is_polar": false, "nearest_neighbours_Å": {"Y–Pd": 3.06, "Y–Ag": 3.09}, "neighbours": {"Y1": "2 Pd at 3.09 Å, 6 Ag (4 at 3.15 and 2 at 3.16 Å) and 5 Y (1 at 3.51 and 4 at 3.56 Å)", "Y2": "1 Pd at 3.06 Å, 7 Ag at 3.09 to 3.17 Å and 6 Y at 3.56 to 3.68 Å", "Pd": "8 Y (4 at 3.06 and 4 at 3.09 Å) and 6 Ag (2 at 3.61 and 4 at 3.65 Å)", "Ag1": "8 Y (4 at 3.09 and 4 at 3.15 Å), 4 Ag at 3.60 Å and 2 Pd at 3.61 Å", "Ag2": "8 Y (2 at 3.09, 4 at 3.11 and 2 at 3.15 Å), 4 Ag (2 at 3.49 and 2 at 3.61 Å) and 2 Pd at 3.65 Å", "Ag3": "8 Y (4 at 3.13, 2 at 3.16 and 2 at 3.17 Å) and 6 Ag (2 at 3.59, 2 at 3.60 and 2 at 3.61 Å)"}, "lowest_mixture_of_other_formulas": [{"formula": "YAg", "space_group": "Pm-3m", "share_of_atoms": 0.833, "formation_energy_eV_per_atom": -0.323, "structure_is_from": "the Materials Project"}, {"formula": "YPd", "space_group": "Cmcm", "share_of_atoms": 0.167, "formation_energy_eV_per_atom": -0.921, "structure_is_from": "the Materials Project"}], "energy_above_that_mixture_meV_per_atom": 8}, "structure": {"cell": {"a": 5.089, "b": 15.261, "c": 7.228}, "sites": [["Y", "4k", 0, 0, 0.243], ["Y", "8n", 0, 0.3369, 0.2472], ["Pd", "2b", 0.5, 0, 0], ["Ag", "2c", 0.5, 0, 0.5], ["Ag", "4i", 0, 0.1717, 0], ["Ag", "4j", 0, 0.1671, 0.5]], "relaxed_in": "r²SCAN", "before_relaxation": {"source": "a calculated one from the Alexandria database", "space_group": "Cmmm", "cell": {"a": 5.117, "b": 15.411, "c": 7.244}, "sites": [["Y", "4k", 0, 0, 0.2429], ["Y", "8n", 0, 0.3372, 0.2472], ["Pd", "2b", 0.5, 0, 0], ["Ag", "2c", 0.5, 0, 0.5], ["Ag", "4i", 0, 0.1715, 0], ["Ag", "4j", 0, 0.1676, 0.5]]}}, "notes_on_the_results": {"notes": ["The relaxed crystal is itself among the listed phases, one from Alexandria.", "No lower state came from starting with parallel or opposed spins."]}, "run_times": {"relaxation_and_ground_state": ["The learned potential PET-MAD, first guess at the structure, which DFT may not use (12 atoms): 12 s on 4 vCPUs (AMD EPYC).", "r²SCAN single point, 2 runs (12 atoms): 15 s (144 k-points, light settings) and 23 s (48 k-points, spin-polarised) on 4 vCPUs (AMD EPYC).", "r²SCAN single point, 10 runs: from 8 s (12 atoms, 144 k-points, spin-polarised, light settings) to 22 s (24 atoms, 72 k-points, spin-polarised, light settings) on 16 vCPUs (AMD EPYC), summing to 2.1 min.", "r²SCAN relaxation, 2 runs (12 atoms, 4 steps): 11 s (144 k-points) and 21 s (320 k-points) on 16 vCPUs (AMD EPYC).", "r²SCAN single point with band energies (12 atoms, 160 k-points, bands at 152 k-points): 19 s on 16 vCPUs (AMD EPYC).", "Together these used 50 vCPU-minutes."]}}